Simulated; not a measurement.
{"formula": "SrLa3Co", "space_group": "Cmmm", "property": "optical response and colour of a metal", "method": {"name": "r²SCAN", "program": "dft", "known_error": "In our tests on 21 metals, its reflectance near 633 nm missed the measured one by 4 percentage points in the median, but by 19 to 28 in copper, TiN and AuAl₂, and in an earlier test by 38 in VN."}, "notes": ["The spectrum is that of independent particles, without local fields or spin–orbit coupling. The free electrons' damping isn't calculated, but taken as 0.1 eV. The transitions between bands are smeared by 0.1 eV, and their lifetimes, which would smooth peaks and dips, are left out.", "A reflectance is a flat surface's at normal incidence, and the colour is that of its mirror reflection in daylight. They and ε are means over polarisations. The film is free-standing and has that mean ε, and the sunlight is AM1.5G. The sphere is far smaller than the wavelength, and a value for a range is a mean over photon energy. The dip is the lowest clear local minimum from 390 to 750 nm, and its place is only rough.", "r²SCAN misplaces the f levels of La, so the transitions from or to them are unreliable.", "The lowest plasmon is taken as the first energy at which ε₁ rises through zero with an ε₂ under 2, or under 5 if that zero is sharp. The strongest peak of energy loss can lie far higher. Over 8 eV ε₁ often grazes zero, so the plasmon can be many eV wide, and another zero could have counted. Its energy hasn't been tested against measurement.", "The remaining notes are on the crystal's structure and ground state.", "r²SCAN puts the magnetic metals Cr, Fe and Co too low in energy beside many of their compounds, so one that has been made can seem unstable, most of all where that element is among its competing phases."], "values": {"unscreened_plasma_energy_of_free_electrons_eV": 2.32, "polarisation_of_plasmon_and_onset": "none, as they are those of the mean ε", "lowest_plasmon_eV": 9.46, "interband_onset_eV": null, "reflectance_percent": {"450 nm": 56, "550 nm": 57, "633 nm": 55, "650 nm": 55}, "permittivity_at_633_nm": {"ε1": -2.7, "ε2": 18}, "dip_in_reflectance": {"wavelength_nm": 670, "reflectance_percent": 55}, "interband_ε2": {"0.5 eV": 80, "0.75 eV": 48, "1 eV": 32, "1.25 eV": 25, "1.5 eV": 20, "2 eV": 17, "3 eV": 9.6, "5 eV": 2.6}, "plasmonic_quality_−ε1/ε2_at_633_nm": 0.15, "colour_CIELAB": {"L*": 80, "a*": -3, "b*": 0, "C*": 3}, "sunlight_absorbed_by_an_opaque_piece_percent": 40, "daylight_through_a_10_nm_film_percent": 26, "width_of_hyperbolic_range_eV": 0.0, "absorption_of_a_small_sphere_in_water_um2_per_um3": {"400 to 700 nm": 20, "700 to 1350 nm": 6.4}, "mean_interband_ε2_from_800_to_2500_nm": 37}, "structure": {"cell": {"a": 8.303, "b": 16.151, "c": 5.484}, "sites": [["Sr", "4i", 0, 0.1232, 0], ["La", "4f", 0.25, 0.25, 0.5], ["La", "4h", 0.2802, 0, 0.5], ["La", "4i", 0, 0.3716, 0], ["Co", "4j", 0, 0.3677, 0.5]], "relaxed_in": "r²SCAN", "starting_structure": "a calculated one from the Alexandria database"}, "ground_state": {"method": "r²SCAN", "program": "dft", "energy_above_hull_meV_per_atom": 101, "magnetic_order": "none"}, "notes_on_the_results": {"notes": ["The free electrons' plasma energy is 2.32 eV (2.4 along a, 2.3 along b and 2.3 along c). With the transitions between bands, the lowest plasmon lies at 9.46 eV, where the mean ε₁ rises through zero and ε₂, with the free electrons' part, is 0.47.", "Up to 8 eV, the mean ε₂ of the transitions between bands has a local peak of 2.7 at 6.7 eV. It is already over 1 at 0.3 eV, the lowest energy that is looked at, so no onset is given. A clear window, in which it stays under 1 just above the plasmon, is looked for only where the plasmon lies under 5 eV.", "At 633 nm, depending on the polarisation, it reflects 55% along a, 56% along b and 54% along c, a contrast of 2 points.", "Between 0.5 and 5 eV, a small sphere of it in water absorbs with its most prominent peak at 4.96 eV, where its cross-section for each volume is 174 μm² per μm³ and ε is −2.4 + 2.4i for the polarisation that absorbs most. The sphere's plasmon needs ε₁ near −3.5 and a small ε₂."]}, "run_times": {"this_property": ["r²SCAN single point with independent-particle optics (10 atoms, 160 k-points, 80-point k-mesh for the optics, 252 bands, k·p interpolation between the k-points): 3.3 min on 4 vCPUs (AMD EPYC)."]}}